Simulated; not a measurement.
{"formula": "C11H14Cl3NO6", "space_group": "P2_1", "property": "relaxed structure and formation energy", "method": {"name": "r²SCAN+rVV10", "program": "dft", "known_error": "On molecular and organic crystals with hydrogen in our tests, none with a Hubbard U, it put 14 formation energies 0.1 eV per atom below their measured enthalpies, and made volumes 5% too small, on average. Its competing phases and elements may have used any of our builds. Put on one zero, their energies agreed within 0.13 meV per atom in nine of ten, but about one magnetic run in fifty ended in another state."}, "notes": ["The hull is built from a list of measured and predicted phases of these elements, in the same method. Most of those were relaxed by a learned potential and then loosely by DFT, which in a few left the potential's cell as it was.", "The formation energy leaves out zero-point energy, which matters with so much hydrogen.", "The cohesive energy is relative to free atoms, and not to free molecules.", "An organic compound can lie far above the hull and still keep, since its bonds change only over high barriers.", "The groups are judged by their atoms' distances, and leave out bonds to metals.", "A label such as C1 counts that element's sites, in the structure's order.", "The formation energy is relative to graphite, H₂ molecules, O₂ molecules, N₂ molecules and Cl₂ molecules.", "Our list of phases has no other structure of this formula, so none was compared.", "In a crystal of molecules, the gap in r²SCAN+rVV10 was typically 35 to 45% narrower than by G₀W₀ in our tests."], "structure": {"cell": {"a": 8.864, "b": 5.994, "c": 13.52, "beta": 98.94}, "sites": [["C", "2a", 0.0398, 0, 0.2651], ["C", "2a", 0.1401, 0.0712, 0.1896], ["C", "2a", 0.2152, 0.0232, 0.962], ["C", "2a", 0.2508, 0.5575, 0.534], ["C", "2a", 0.2491, 0.3234, 0.1028], ["C", "2a", 0.2788, 0.0845, 0.069], ["C", "2a", 0.4064, 0.4162, 0.149], ["C", "2a", 0.4176, 0.0807, 0.7065], ["C", "2a", 0.4245, 0.4809, 0.2588], ["C", "2a", 0.4523, 0.0606, 0.0911], ["C", "2a", 0.4674, 0.3258, 0.5783], ["H", "2a", 0.091, 0.0402, 0.9496], ["H", "2a", 0.1623, 0.4389, 0.547], ["H", "2a", 0.2135, 0.7264, 0.5476], ["H", "2a", 0.193, 0.4332, 0.0442], ["H", "2a", 0.2447, 0.851, 0.9479], ["H", "2a", 0.2621, 0.132, 0.9097], ["H", "2a", 0.2722, 0.542, 0.4568], ["H", "2a", 0.3291, 0.9596, 0.7168], ["H", "2a", 0.3365, 0.6062, 0.2645], ["H", "2a", 0.4003, 0.2304, 0.75], ["H", "2a", 0.4366, 0.5556, 0.1041], ["H", "2a", 0.4176, 0.8429, 0.3789], ["H", "2a", 0.4709, 0.3202, 0.4981], ["H", "2a", 0.4903, 0.2155, 0.3406], ["O", "2a", 0.1434, 0.292, 0.1736], ["O", "2a", 0.388, 0.518, 0.6019], ["O", "2a", 0.396, 0.1288, 0.6019], ["O", "2a", 0.3956, 0.2972, 0.3178], ["O", "2a", 0.4731, 0.4034, 0.9292], ["O", "2a", 0.484, 0.739, 0.8607], ["N", "2a", 0.2112, 0.9396, 0.1392], ["Cl", "2a", 0.0426, 0.7077, 0.2806], ["Cl", "2a", 0.1027, 0.1306, 0.3819], ["Cl", "2a", 0.1512, 0.5854, 0.7821]], "relaxed_in": "r²SCAN+rVV10", "before_relaxation": {"source": "a measured one from the Crystallography Open Database", "space_group": "P2_1", "cell": {"a": 8.931, "b": 6.028, "c": 13.869, "beta": 99.7}, "sites": [["C", "2a", 0.0439, 0, 0.2586], ["C", "2a", 0.1446, 0.0718, 0.1862], ["C", "2a", 0.2148, 0.0359, 0.9642], ["C", "2a", 0.2416, 0.5418, 0.5343], ["C", "2a", 0.2536, 0.3273, 0.1044], ["C", "2a", 0.2805, 0.0919, 0.0694], ["C", "2a", 0.4107, 0.4164, 0.1517], ["C", "2a", 0.4125, 0.0732, 0.7057], ["C", "2a", 0.4312, 0.4724, 0.2596], ["C", "2a", 0.4536, 0.0648, 0.091], ["C", "2a", 0.4558, 0.3079, 0.576], ["H", "2a", 0.1038, 0.0476, 0.9546], ["H", "2a", 0.1663, 0.4308, 0.5456], ["H", "2a", 0.2045, 0.6903, 0.5468], ["H", "2a", 0.2072, 0.4233, 0.0484], ["H", "2a", 0.2436, 0.8842, 0.9497], ["H", "2a", 0.2545, 0.1397, 0.9204], ["H", "2a", 0.2582, 0.5324, 0.4664], ["H", "2a", 0.3335, 0.971, 0.7216], ["H", "2a", 0.3536, 0.5868, 0.2684], ["H", "2a", 0.4039, 0.2145, 0.7408], ["H", "2a", 0.4348, 0.5508, 0.1149], ["H", "2a", 0.4378, 0.812, 0.3895], ["H", "2a", 0.4577, 0.3048, 0.5049], ["H", "2a", 0.4868, 0.2203, 0.3358], ["O", "2a", 0.1482, 0.2938, 0.1729], ["O", "2a", 0.381, 0.5009, 0.5985], ["O", "2a", 0.3866, 0.1143, 0.6021], ["O", "2a", 0.404, 0.2836, 0.3146], ["O", "2a", 0.4738, 0.4095, 0.9299], ["O", "2a", 0.4804, 0.7403, 0.8605], ["N", "2a", 0.2131, 0.9433, 0.1366], ["Cl", "2a", 0.0465, 0.71, 0.2718], ["Cl", "2a", 0.1061, 0.1219, 0.3739], ["Cl", "2a", 0.1446, 0.5852, 0.7873]]}}, "values": {"formation_energy_eV_per_atom": -0.386, "energy_above_hull_meV_per_atom": 318, "cohesive_energy_eV_per_atom": 4.48, "band_gap_eV": 4.2, "gap_is_direct": true, "least_direct_gap_eV": 4.2, "density_g_per_cm3": 1.7, "volume_Å3_per_atom": 10.14, "magnetic_order": "none", "covalent_groups_of_non_metals_per_formula_unit": {"C11H14Cl3NO6": 1}, "dimensions_of_bonding": 0, "is_polar": true, "nearest_neighbours_Å": {"H–O": 0.98, "C–H": 1.09, "C–O": 1.21, "C–N": 1.27, "C–C": 1.51, "C–Cl": 1.76}, "neighbours": {"C1": "1 C at 1.52 Å and 3 Cl (1 at 1.76, 1 at 1.77 and 1 at 1.79 Å)", "C2": "1 N at 1.27 Å, 1 O at 1.34 Å (N–C–O 120°) and 1 C at 1.52 Å", "C3": "3 H at 1.09 Å and 1 C at 1.51 Å", "C4": "3 H at 1.09 Å and 1 O at 1.43 Å", "C5, C7 and C9": "1 H at 1.09 Å, 1 O at 1.41 to 1.46 Å and 2 C at 1.52 to 1.54 Å", "C6": "1 N at 1.48 Å and 3 C (1 at 1.51, 1 at 1.53 and 1 at 1.54 Å)", "C8": "2 H at 1.09 and 1.10 Å (108° apart), 1 O at 1.43 Å and 1 C at 1.53 Å (O–C–C 111°)", "C10": "2 O at 1.21 and 1.33 Å (122° apart) and 1 C at 1.53 Å", "C11": "2 H at 1.09 and 1.10 Å (111° apart) and 2 O at 1.40 and 1.41 Å (O–C–O 112°)", "H1, H2, H3, H4, H5, H6, H7, H8, H9, H10, H11, H12 and H13": "1 C at 1.09 to 1.10 Å", "H14": "1 O at 0.98 Å, facing 1 O at 1.71 Å (O–H···O 160°)", "O1, O2, O3 and O6": "2 C at 1.33 to 1.46 Å (105 to 114° apart)", "O4": "1 H at 0.98 Å and 1 C at 1.41 Å", "O5": "1 C at 1.21 Å", "N": "2 C at 1.27 and 1.48 Å (105° apart)", "Cl1, Cl2 and Cl3": "1 C at 1.76 to 1.79 Å"}, "lowest_mixture_of_other_formulas": [{"formula": "(H3O)Cl·2H2O", "space_group": "Cc", "share_of_atoms": 0.314, "formation_energy_eV_per_atom": -1.036, "structure_is_from": "the Materials Project"}, {"formula": "C", "share_of_atoms": 0.286}, {"formula": "NH4Cl", "space_group": "P-43m", "share_of_atoms": 0.171, "formation_energy_eV_per_atom": -0.706, "structure_is_from": "the Materials Project"}, {"formula": "(H3O)Cl", "space_group": "R3m", "share_of_atoms": 0.143, "formation_energy_eV_per_atom": -0.969, "structure_is_from": "the Materials Project"}, {"formula": "CO2", "space_group": "Pa-3", "share_of_atoms": 0.086, "formation_energy_eV_per_atom": -1.384, "structure_is_from": "the Materials Project"}], "energy_above_that_mixture_meV_per_atom": 318}, "measured": ["Measured at 90 K: a = 8.931 Å, b = 6.028 Å, c = 13.869 Å and β = 99.70° (Oishi et al., Acta Crystallographica E, 2012; COD 2236404). The relaxed volume is 3.6% smaller. In the measured cell, the relaxed fractional coordinates put every atom but H within 0.14 Å of its measured place, and every H within 0.28 Å. A measured place of H is often rough, above all where it was found with X-rays, which hardly see H and put it too near the atom that it is bonded to."], "notes_on_the_results": {"notes": ["DFT reaches this structure both by itself and after a learned potential has taken the relaxation's first steps. No distortion of lower symmetry was looked for, except any that an order of spins or orbitals brings, so the crystal may be unstable against one.", "The strongest bonds, judged by their lengths, form separate C₁₁H₁₄O₆NCl₃ groups, and the shortest contact between those is H–O at 1.71 Å. Between atoms other than H it is O–O at 2.65 Å.", "No moments survive from a start with parallel spins.", "The band gap is direct, at the zone-boundary point k = (0.5, 0, 0). The valence bands are as high at a point near k = (0.21, 0, −0.24), to within 0.01 eV. Here k is in the reciprocal axes of the conventional cell."]}, "run_times": {"relaxation_and_ground_state": ["The learned potential PET-MAD, first guess at the structure, which DFT may not use (70 atoms): 36 s on 4 vCPUs (Intel Xeon).", "r²SCAN+rVV10 single point, 2 runs (70 atoms, 18 k-points, spin-polarised): 28 to 36 s each on 16 vCPUs (Intel Xeon).", "r²SCAN+rVV10 relaxation, 3 runs (70 atoms): from 23 s (60 k-points, 2 steps) to 64 s (18 k-points, 14 steps) on 16 vCPUs (AMD EPYC), summing to 2.0 min.", "r²SCAN+rVV10 single point with band energies, 3 runs (70 atoms, 18 k-points): from 21 s (bands at 28 k-points) to 27 s (bands at 43 k-points) on 16 vCPUs (AMD EPYC), summing to 69 s.", "Together these used 71 vCPU-minutes."]}}